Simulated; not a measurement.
{"formula": "Ba3Zr2O7", "space_group": "I4/mmm", "property": "lattice thermal conductivity", "of": {"temperature_K": 600}, "method": {"name": "the phonons' Boltzmann equation with three-phonon, four-phonon and isotope scattering, and wave-like tunnelling between branches, on forces from r²SCAN", "program": "The DFT code, phono3py 4.13 and FourPhonon 1.3, with our own scripts for the force constants", "known_error": "In our tests near 300 K, some in PBEsol, crystals that were too anharmonic for this method or had imaginary modes came out at 0.3 to 4 times the measured value."}, "notes": ["The crystal is taken as perfectly ordered, and any mixing of its elements on one kind of site, as in a solid solution, would usually lower the conductivity, and greatly if their masses differ widely.", "An element's sites are numbered in the order in which the structure lists them.", "Wavevectors q are in the reciprocal axes of the conventional cell.", "The remaining notes are on the crystal's structure and ground state.", "The gap in r²SCAN is typically 20 to 30% too narrow, by our tests."], "caution": "Some of these results are doubtful; see the notes after them.", "values": {"conductivity_W_per_m_K": null}, "structure": {"cell": {"a": 4.204, "c": 21.853}, "sites": [["Ba", "2a", 0, 0, 0], ["Ba", "4e", 0, 0, 0.186], ["Zr", "4e", 0, 0, 0.4027], ["O", "2b", 0, 0, 0.5], ["O", "4e", 0, 0, 0.307], ["O", "8g", 0, 0.5, 0.0962]], "relaxed_in": "r²SCAN", "starting_structure": "a calculated one from the Materials Project"}, "ground_state": {"method": "r²SCAN", "program": "dft", "energy_above_hull_meV_per_atom": 0, "magnetic_order": "none"}, "notes_on_the_results": {"notes": ["The conductivity isn't settled, since at 600 K the calculated widths of its phonons are on average 11.8% of their frequencies, and we trust this perturbation theory only up to 8%. Without four-phonon scattering, whose calculated rates are unsure once they are so high, the mean width would be 6.5%. The fitted force constants give no imaginary phonon.", "The solution itself came to 1.74 W/(m K), as a mean over directions. That and the figures below may be far off, and count as no values. In our tests, crystals that were too anharmonic mostly came out at 0.4 to 0.9 times their measured conductivities, but CuI at 4 times. The force constants were fitted to the forces in 76 randomly displaced supercells, with Born charges found by perturbation theory with r²SCAN.", "By direction, the solution came to 1.97 W/(m K) in the plane of a and b, and 1.27 along c.", "The heat capacity is 2.46 MJ/(m³ K). In displacements as large as classical thermal motion's, the cubic forces are 20% of the harmonic ones. The strongest bonds set that figure, which says little of a loosely held atom. Over all the modes, most of which carry little heat, the phonons' widths are on average 11.8% of their frequencies, and would be 6.5% without four-phonon scattering. Four-phonon collisions make 29% of the scattering of those that carry the heat.", "Half of the heat is carried by phonons below 110 cm⁻¹, and nine tenths below 313, in a spectrum that reaches 780. Half is carried by free paths of over 1.5 nm, in modes that hold 3.4% of the heat capacity. Half is carried by phonons that are faster than 3.0 km/s, and half by those that live longer than 0.52 ps. These medians follow whichever modes still carry the heat, so more scattering can raise them.", "By frequency, in steps of 50 cm⁻¹ from zero, the shares of the heat are 33, 16, 9, 7, 8, 14, 6, 1, 0 and 2%, with 4% above 500. By branch, counted from the lowest at each wavevector, the first 6 carry 19, 14, 11, 1, 1 and 1%, and the other 30 together 54%.", "These are the 8 modes with the largest shares of the heat on this mesh of 726 wavevectors, each with its number of equivalent wavevectors, its frequency, speed and lifetime, and their joint share: branch 1 at q = (1/11, 0, 0), ×4, 22 cm⁻¹, 3.1 km/s, 19 ps, 4.0%; branch 1 at q = (1/11, 0, 1/3), ×8, 28 cm⁻¹, 3.0 km/s, 11 ps, 3.3%; branch 3 at q = (0, 0, 1/3), ×2, 31 cm⁻¹, 6.0 km/s, 14 ps, 3.1%; branch 3 at q = (1/11, 0, 0), ×4, 45 cm⁻¹, 5.7 km/s, 3.9 ps, 2.6%; branch 3 at q = (1/11, 0, 1/3), ×8, 52 cm⁻¹, 5.5 km/s, 2.6 ps, 2.6%; branch 2 at q = (1/11, 0, 0), ×4, 24 cm⁻¹, 3.2 km/s, 12 ps, 2.5%; branch 2 at q = (1/11, 0, 1/3), ×8, 30 cm⁻¹, 3.2 km/s, 6.2 ps, 2.1%; branch 2 at q = (0, 0, 1/3), ×2, 15 cm⁻¹, 2.9 km/s, 35 ps, 1.8%. The modes nearest Γ also stand for the longer waves that the mesh misses, so their shares, and those of the lowest frequencies, depend on the mesh. The four-phonon rates are sampled at random, so the lifetime and share of a mode that is scattered mostly that way can be far off.", "It would be 39% higher without four-phonon scattering, the same with one isotope of each element, and 1% lower by relaxation times, which treat every collision as resisting the flow. Tunnelling between modes gives 33% of it, or 0.57 W/(m K), which is left out of the shares of the heat above. Our own correction for the longest sound waves, which phono3py's mesh samples poorly, gives 7% of the conductivity. In grains of 100 nm, whose walls scatter every phonon, it is 1.60 W/(m K), or 92% as much. Of the heat in those grains, tunnelling aside, half is carried below 136 cm⁻¹ and nine tenths below 323, and the lowest three branches carry 37%. With the bulk crystal's tunnelling, the conductivity within such a grain is 1.85 W/(m K) along a, 1.85 along b and 1.11 along c. Tunnelling isn't calculated again for the mean values without four-phonon scattering, with one isotope of each element and in grains, but is held at 0.57 W/(m K).", "By the fitted force constants, the lowest optical mode at Γ is 67 cm⁻¹, moving the atoms mostly perpendicular to c, with 78% of its kinetic energy on Ba (78% on Ba2) and 17% on Zr; and the lowest mode of the waves that double the cell, at the zone-boundary point q = (0, 0, 1), is 36 cm⁻¹, moving the atoms mostly perpendicular to c, with 57% of its kinetic energy on Ba (34% on Ba1 and 23% on Ba2), 28% on Zr and 14% on O. Under 40 cm⁻¹ the fit can be off by tens of cm⁻¹, and can hide a weak instability.", "At 600 K its phonons are strongly damped. Heat then also shifts their frequencies, which is left out, and can change the value by a third or more.", "A separate calculation of its harmonic spectrum, by frozen waves, found no imaginary mode at its own wavevectors."]}, "run_times": {"this_property": ["Drawing of randomly displaced supercells: 1 s on 4 vCPUs (AMD EPYC).", "r²SCAN single point, 40 runs: from 8 s (48 atoms, 2 k-points) to 19 s (48 atoms, 6 k-points) on 4 vCPUs (AMD EPYC), summing to 9.4 min.", "r²SCAN single point, 40 runs: from 7 s (48 atoms, 2×2×2 k-mesh) to 15 s (60 atoms, 2×2×2 k-mesh) on 16 vCPUs (AMD EPYC), summing to 7.4 min.", "r²SCAN DFPT permittivity and Born charges with their ground state (12 atoms, 64 k-points, further k-points of its own for the field's response): 14 s on 16 vCPUs (AMD EPYC).", "phono3py and FourPhonon, phonon Boltzmann transport with three-phonon scattering and randomly sampled four-phonon processes, after a fit of force constants to given forces (12 atoms, 726 three-phonon q-points): 3.6 min on 16 vCPUs (AMD EPYC).", "Together these used 3.6 vCPU-hours."]}}